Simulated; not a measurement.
{"film": "amorphous In–Ga oxide (In:Ga = 2:1)", "defect": "an oxygen vacancy", "method": "Plane-wave PAW DFT in VASP 6.6.1, with the potentials In_d, Ga_d_GW, Zn, O and H, at 450 eV, in a periodic amorphous cell of about 72 metal atoms, made self-consistent at the one k-point (¼, ¼, ¼). Each run begins with a rough one in PBEsol, which in a charged cell gives a BRMIX warning, as it starts from neutral atoms. Every run is a single point at a structure that r²SCAN relaxed in our DFT code, in a cell that a learned potential had quenched. A defect's structure is a minimum from a search about one site. It needn't be the lowest there, nor its charge the stable one. The cell has one defect for about 100 O, and a uniform background cancels any charge. Its O are matched to the perfect film's by the least movement, which also names any vacant site, and a distance from the defect is from the nearest of that site and its H. r²SCAN and LAK are meta-GGAs, and HSE06 is a screened hybrid. A quadrupole coupling, as NMR sees it, is C_Q = eQV_zz/h, where V_zz is the largest principal value in size of the electric field gradient at the nucleus, with the atoms at rest and no spin. η is that tensor's asymmetry, from 0 to 1, and near 1 the sign of C_Q means little. Q is 2.85783 for ²H, −25.58 for ¹⁷O, 772 for ¹¹⁵In, 107 for ⁷¹Ga and 122 for ⁶⁷Zn, in mb (Pyykkö, Mol. Phys. 116, 1328, 2018), the last good to 8%. The cores are frozen, so their polarisation is left out. The atoms described are any H, any hydroxyl's O, the nearest metal to any H on metal and, where electrons are trapped, the nearby metal or pair of metals whose spheres gain most s electrons in r²SCAN. Beside an H, those must also match the metals that hold the electrons in our DFT code. If that leaves no O or no metal, the most changed one is added, which is that within 4 Å whose 1s level the defect moves most, up or down. In, Ga and Zn count as bonded to O within 2.65, 2.35 and 2.5 Å, and to H within 2.45, 2.2 and 2.25, and H to O within 1.3.", "film's_making": "The film is modelled by 8 cubic, periodic and stoichiometric cells of 180 atoms, with no surface and no hydrogen of their own. A learned potential cooled each from a melt, at 10 K/ps from 1,900 to 700 K, at no pressure. r²SCAN relaxed the cells to zero pressure, though a cube keeps a shear stress of about 1 GPa, and aged them: it put a vacancy (neutral, and +2) or a proton at each O, or a hydride beside each metal atom, relaxed, undid that and relaxed again, and kept any form that was over 0.04 eV lower with no O–O or metal–metal bond. A wider search can still find lower ones. A sputtered or ALD film isn't made so, and its structure may differ.", "known_errors": "Against PySCF's r²SCAN with all electrons in 11 small molecules, the gradients at In, Ga and Zn were on average 10 to 12% too small with the usual potentials, and 2 to 4% with semicore ones, which free the next s and p shells. With either they were about 4% too small at O, and 3% too large at H. In four cells of amorphous InGaZnO₄, semicore potentials raised In's by 10%, Ga's by 9% and Zn's by 4%. No value here is corrected for that. In five defects' cells with the usual potentials, a cutoff of 600 eV or four k-points moved an element's in r²SCAN by under 1% on average. No larger cell was tried, and no second code has repeated a film.", "lab_check": "Against seven measured couplings of Zn, Ga and O in crystalline oxides and hydroxides, r²SCAN's median miss was 20%, which misses our bar of 15%, LAK's 20% and HSE06's 18%. r²SCAN's were 20 to 26% too small at three Ga, 43% at the one Zn, and up to 17% too large at three O. With semicore potentials, which we tried afterwards, its median miss was 18%. We found none at In or H, or in a film.", "series": "Quadrupole couplings: oxygen vacancies in amorphous In–Ga oxide (In:Ga = 2:1)", "cell": {"name": "cell 2, site 110", "atoms_with_no_defect": "In48 Ga24 O108", "side_Å": 13.15, "film's_density_g/cm³": 6.44}, "charge": "0", "metals_about_the_vacant_site_in_the_perfect_film": "In2Ga", "atoms_within_4_Å_of_the_defect_or_described_below,_by_their_numbers_in_this_cell,_xyz_in_Å": "the vacant site: 0.00 0.00 0.00; Ga 67: 0.21 1.40 -0.49; In 36: -0.19 -0.71 1.71; In 26: 1.54 -1.22 -1.36; O 126: 0.42 -2.48 -0.18; O 143: 1.87 0.99 -1.45; O 125: -2.61 0.75 -0.66; O 177: 0.11 -0.55 -2.79; O 102: -0.02 2.78 0.79; O 85: -1.78 -2.13 1.33; O 153: -2.13 0.53 2.26; In 43: -1.93 -0.39 -2.48; O 135: 1.76 -1.74 1.99; O 86: 0.34 1.19 2.97; O 138: -0.22 2.50 -2.07; Ga 65: -1.16 2.16 2.23; O 131: -2.39 -2.00 -1.30; In 17: -3.24 -0.85 0.56; O 171: 3.17 0.89 1.36; Ga 59: -1.29 -3.36 -0.15; O 114: 3.39 -1.17 -0.36; In 39: 1.11 1.10 -3.56; Ga 56: 1.47 -3.43 1.18; In 7: 3.81 0.95 -0.60; In 25: 2.15 2.15 2.56", "about_this_form": ["In r²SCAN this form's highest filled level lies 0.3 to 0.7 eV under the conduction edge. "], "nuclei": [{"nucleus": "¹⁷O of atom 126", "is": "the most changed O within 4 Å", "neighbours_(and_how_many_O_each_metal_has)": "Ga at 1.92 Å (6 O), Ga at 1.97 Å (5 O), In at 2.06 Å (5 O)", "from_the_defect_Å": 2.52, "in_the_perfect_film": "Ga at 1.90 Å (6 O), Ga at 1.93 Å (5 O), In at 2.06 Å (6 O)", "moved_from_there_Å": 0.31, "in_the_perfect_film_in_r²SCAN": {"C_Q_MHz": 4.71, "η": 0.15}, "C_Q_MHz": {"r²SCAN": 4.03, "LAK": 3.85, "HSE06": 4.24}, "η": {"r²SCAN": 0.45, "LAK": 0.4, "HSE06": 0.48}}, {"nucleus": "⁷¹Ga of atom 67", "is": "a metal with a share of the trapped electrons", "neighbours": "O at 1.90, 1.97 and 1.97 Å; nearest metal In at 3.06 Å", "from_the_defect_Å": 1.5, "in_the_perfect_film": "O at 1.81, 1.87, 1.87 and 1.88 Å; nearest metal In at 3.04 Å", "moved_from_there_Å": 0.35, "s_electrons_gained_in_r²SCAN": 0.1, "in_the_perfect_film_in_r²SCAN": {"C_Q_MHz": 30.5, "η": 0.26}, "C_Q_MHz": {"r²SCAN": 26.9, "LAK": 28.0, "HSE06": 27.7}, "η": {"r²SCAN": 0.08, "LAK": 0.14, "HSE06": 0.08}}, {"nucleus": "¹¹⁵In of atom 36", "is": "a metal with a share of the trapped electrons", "neighbours": "O at 2.17, 2.21, 2.23, 2.34 and 2.37 Å; nearest metal Ga at 3.08 Å", "from_the_defect_Å": 1.86, "in_the_perfect_film": "O at 2.10, 2.14, 2.15, 2.17, 2.28 and 2.29 Å; nearest metal Ga at 3.06 Å", "moved_from_there_Å": 0.24, "s_electrons_gained_in_r²SCAN": 0.06, "in_the_perfect_film_in_r²SCAN": {"C_Q_MHz": 132, "η": 0.97}, "C_Q_MHz": {"r²SCAN": 108, "LAK": 116, "HSE06": 118}, "η": {"r²SCAN": 0.36, "LAK": 0.44, "HSE06": 0.42}}], "other_atoms_within_4_Å": {"columns": "the atom (and its neighbours), its distance from the defect in Å, C_Q in MHz in the perfect film in r²SCAN, the same here in r²SCAN, LAK and HSE06, and η here in r²SCAN", "rows": ["In 26 (5 O, was 6 O) 2.39 109 159 157 167 0.53", "O 143 (In3Ga) 2.57 3.38 1.85 1.75 1.86 1.00", "O 125 (In2Ga) 2.79 6.17 5.30 5.06 5.56 0.58", "O 177 (In3) 2.85 4.46 4.78 4.50 4.96 0.29", "O 102 (InGa2, was In2Ga2) 2.89 -3.17 2.90 2.68 3.03 0.55", "O 85 (In2Ga) 3.08 4.23 3.75 3.48 3.97 0.39", "O 153 (In2Ga2) 3.15 4.53 4.84 4.60 4.96 0.74", "In 43 (5 O) 3.17 177 184 182 193 0.09", "O 135 (In3Ga) 3.17 1.62 1.75 1.73 1.71 0.60", "O 86 (In3Ga) 3.21 1.36 -1.54 -1.50 -1.65 0.77", "O 138 (In3Ga) 3.25 3.25 2.81 2.70 2.88 0.96", "Ga 65 (5 O) 3.32 7.0 6.5 6.4 6.7 0.57", "O 131 (In2Ga2) 3.37 2.28 2.30 2.09 2.41 0.81", "In 17 (6 O) 3.40 -169 -154 -153 -164 0.94", "O 171 (In3) 3.56 6.22 6.29 5.88 6.56 0.23", "Ga 59 (6 O) 3.60 23.2 19.6 19.8 20.2 0.85", "O 114 (In4) 3.60 2.60 2.74 2.52 2.92 0.22", "In 39 (6 O) 3.89 -352 -352 -349 -370 0.56", "Ga 56 (5 O) 3.91 9.7 9.3 9.4 9.8 0.87", "In 7 (5 O) 3.98 290 303 300 319 0.92", "In 25 (5 O, was 6 O) 3.98 257 258 256 270 0.30"]}, "run_times": ["r²SCAN ground state, with core levels and field gradients, in VASP, 2 runs (179 to 180 atoms): 824 to 943 s each on 16 vCPUs (AMD EPYC).", "LAK ground state, with core levels and field gradients, in VASP (179 atoms): 1,037 s on 16 vCPUs (Intel Xeon).", "HSE06 ground state, with core levels and field gradients, in VASP (179 atoms): 3,066 s on 16 vCPUs (AMD EPYC)."]}